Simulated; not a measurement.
{"subject": "Diffusion of one Os adatom on V(110)", "series": ["Adatoms on V(110), in which the adatom changes", "Os adatoms on metals' bcc (110) faces, in which the substrate's metal changes"], "substrate": "The cell has V₆₄ and one adatom, in 10.25 × 10.25 Å at 109°, and is 21.7 Å high. It was cut from the bcc crystal (a = 2.959 Å in PBEsol), with close-packed rows along x, and its lowest 32 atoms are held. The clean slab was relaxed in each semilocal method, also from one random shake, which found nothing lower by over 0.02 eV. No other reconstruction was tried, whatever the real face does.", "method": {"PBEsol": "Plane-wave PAW in the DFT code, with a cutoff of 420 eV (the middle of a smooth one), 3 × 3 k-points centred on Γ, Gaussian smearing of 0.15 eV extrapolated to zero, and a dipole correction. Sites and saddles were run without spin, unless a test of each found a lower magnetic state. Each site and saddle is converged to 0.03 eV/Å on DFT's own forces, and each saddle's DFT curvature along its path is negative or nearly zero, unless a doubt says otherwise. Forces had an SCF tolerance of 1e-6 eV an atom, which is looser than the default. Each energy had the default, and the program's search for lower electronic states. In a magnetic slab that search keeps the order of the slab's moments.", "r²SCAN+rVV10": "Converged in the same way at its own lattice constant (+0.6%), with a cutoff of 570 eV. Its points began at PBEsol's, and it had no search of its own for other sites or paths.", "RPBE": "Converged in the same way at its own lattice constant (+2.1%), with a cutoff of 420 eV. Its points began at PBEsol's, and it had no search of its own for other sites or paths.", "search": "The learned potential PET-OMat-S v1.0.0 and then PET-OMAD-S v1.0.0, corrected to this case's 10 PBEsol points, proposed the structures. From 6 unlike places it found 1 site and traced 2 paths between sites, and 1 exchange with one surface atom, of which DFT followed the lowest if it came within about 0.6 eV of the hops. Every energy here is DFT's, but which sites a saddle joins, and the stability of each point in other directions, rest on that corrected potential. An exchange that DFT didn't follow can still end far below the adatom's lowest site.", "left_out": "The energies have no zero-point or thermal part, and no spin–orbit coupling. The cell is neutral, and the surface has no defects but those named."}, "known_errors": ["Against 87 measured barriers on flat faces, mostly of metals, r²SCAN+rVV10's median error is 26% (0.08 eV), more often too high than too low, which misses our mark of 20%. Between cases that share an adatom or a substrate and differ by over 0.1 eV, it has the right order in 169 of 186 pairs, with a mean error of 47% of the mean difference. The measurements have errors too, and those of different laboratories sometimes differ severalfold. On the 67 that all three have, the median errors are 25% in r²SCAN+rVV10, 26% in PBEsol and 19% in RPBE.", "Against 26 measured adsorption energies of metal atoms, nearly all on metals, r²SCAN+rVV10's median error is 26% (0.53 eV; always guessing the measured median gives 15%), and it binds too strongly in 21. That misses our mark of 10%.", "A harder search from other starts, begun on another potential, was made for 24 random cases of this sort. It changed none of 31 barriers by over 0.03 eV, and 2 more had a value in only one of the searches. Rearranged structures are only met by chance, and it met one over 0.1 eV below the usual search's lowest in 1 of those cases. In one its lowest site was 1.6 eV (20%) higher.", "In 15 random cases on flat metals, two more layers with a finer k-mesh and more vacuum changed barriers by a mean of 0.01 eV (2% of their mean size) and at most 0.03 eV, and adsorption energies by a mean of 0.04 eV (1% or less of their mean size) and at most 0.14 eV. In 1 case the larger cell gave no barrier. In one more the two cells' lowest sites were unlike structures, 2.8 eV apart.", "In 11 random cases on flat metals, a wider cell changed barriers by a mean of 0.01 eV (3% of their mean size) and at most 0.07 eV, and adsorption energies by a mean of 0.04 eV (1% of their mean size) and at most 0.11 eV. In one more the two cells' lowest sites were unlike structures, 1.1 eV apart."], "meanings": "An adsorption energy is from the clean slab and the free atom, and is negative where the atom binds. A barrier for hopping is the highest saddle on the lowest route that was found from the adatom's lowest site to a copy of it, less that site's energy. A structure counts as rearranged, and not as a site, if an atom of the slab has left its place, or if the adatom lies over 2 Å below where it would touch the slab from above (by covalent radii).", "doubts": ["Some of these results are doubtful; see the notes after them."], "energies_eV": {"barrier for hopping, in the easiest direction": {"PBEsol": 0.465, "r²SCAN+rVV10": 0.467, "RPBE": 0.466}, "adsorption energy": {"PBEsol": -8.842, "r²SCAN+rVV10": -7.857, "RPBE": -7.429}}, "agreement_between_methods": ["The barrier for hopping spans 0.002 eV among these 3 methods, or 0% of their mean size.", "The adsorption energy spans 1.413 eV among these 3 methods, or 18% of their mean size.", "They agree on the sign of each energy that more than one of them gives."], "rates_per_second": {"about": "At 25, 100, 250 and 400 °C, for crossing one copy of that saddle from the site that its barrier counts from, by transition-state theory with no tunnelling or recrossing. Every method takes PBEsol's prefactors, which treat the adatom alone, on a held slab, as a quantum harmonic oscillator. The prefactors haven't been checked against measurements, and an error of 0.1 eV in a barrier changes a rate 49-fold at 25 °C and 5.6-fold at 400 °C.", "hopping, in the easiest direction": {"prefactor": "1.5e12, 1.5e12, 1.5e12, 1.5e12 (from vibrations of 1.4, 3.3 and 5.5 THz at the site, and 3.2 and 5.5 THz across the saddle)", "PBEsol": "2.0e4, 7.8e5, 4.9e7, 4.9e8", "r²SCAN+rVV10": "1.9e4, 7.3e5, 4.7e7, 4.7e8", "RPBE": "2.0e4, 7.5e5, 4.8e7, 4.8e8", "fastest_over_slowest": "1.1, 1.1, 1, 1"}}, "routes_in_PBEsol": {"barrier for hopping, in the easiest direction": "Routes of this height span the whole plane. On the corrected potential one of them has 1 move, of 2.6 Å, and advances by (0.8, -2.4) Å."}, "sites_and_saddles_in_PBEsol": {"lowest site": {"place": "a long bridge (the lattice's own site)", "nearest_neighbours_A": "2 V at 2.25, 2 V at 2.58", "height_over_the_clean_slab's_outermost_atom_A": 1.62, "most_displaced_atom_of_the_slab": "V, by 0.13 Å", "adatom's_Bader_charge_e": -1.0, "adatom's_Hirshfeld_moment_muB": 0.0, "change_in_the_work_function_eV": -0.25, "atoms_around_the_adatom_A": "Os 0.00 0.00 0.00; V -0.88 -1.24 -1.67; V 0.88 1.24 -1.67; V -1.71 1.21 -1.49; V 1.71 -1.21 -1.49; V 0.00 0.00 -3.68; V 0.06 -3.63 -1.60; V 3.44 1.16 -1.60; V -3.44 -1.16 -1.60; V -0.06 3.63 -1.60"}, "saddle of the hop": {"energy_over_the_lowest_site_eV": 0.465, "place": "a short bridge", "nearest_neighbours_A": "2 V at 2.22", "height_over_the_clean_slab's_outermost_atom_A": 1.65, "most_displaced_atom_of_the_slab": "V, by 0.23 Å", "adatom's_Bader_charge_e": -0.98, "adatom's_Hirshfeld_moment_muB": 0.0, "change_in_the_work_function_eV": -0.23, "adatom's_rough_share_of_the_motion_along_the_path": 0.89, "atoms_around_the_adatom_A": "Os 0.00 0.00 0.00; V 1.43 -0.07 -1.70; V -1.43 0.07 -1.70; V 0.37 2.24 -1.51; V -0.37 -2.24 -1.51; V -2.21 2.48 -1.61; V 2.21 -2.48 -1.61; V -0.41 1.23 -3.65; V 0.41 -1.23 -3.65; V -2.93 -2.40 -1.62; V 2.93 2.40 -1.62"}}, "clean_surface": {"work_function_eV": {"PBEsol": 4.88, "r²SCAN+rVV10": 4.93, "RPBE": 4.61}, "top_layer's_d_band_centre_from_the_Fermi_level_eV": {"PBEsol": {"V": 0.76}}, "largest_Hirshfeld_moment_of_an_atom_muB": {"PBEsol": 0.0, "r²SCAN+rVV10": 1.69, "RPBE": 0.61}}, "free_atom": {"moment_muB": {"PBEsol": 4.0, "r²SCAN+rVV10": 4.0, "RPBE": 4.0}}, "notes_on_the_results": {"doubts": ["The clean slab is magnetic in r²SCAN+rVV10 (up to 1.69 μB on an atom) and RPBE (up to 0.61 μB on an atom), but not in PBEsol. That magnetism may be an error of the functional, which its values then carry."]}, "run_times": ["r²SCAN+rVV10 relaxation of a bulk metal in the DFT code (1 atoms): 10 s on 8 vCPUs (AMD EPYC).", "r²SCAN+rVV10 relaxation of a clean slab (64 atoms): 3,314 s on 16 vCPUs (AMD EPYC).", "PBEsol relaxation of a bulk metal in the DFT code (1 atoms): 11 s on 8 vCPUs (AMD EPYC).", "PBEsol relaxation of a clean slab, 2 runs (64 atoms): 143 to 254 s each on 16 vCPUs (AMD EPYC).", "search for sites and paths on the learned potential PET-OMat-S v1.0.0 (65 atoms): 154 s on 8 vCPUs (AMD EPYC).", "PBEsol single points that steer the search in the DFT code, 3 runs (65 atoms): 13 to 17 s each on one H100.", "search for sites and paths on the learned potential PET-OMAD-S v1.0.0, corrected to the DFT points so far, 2 runs (65 atoms): 137 to 185 s each on 8 vCPUs (Intel Xeon).", "PBEsol points that settle a minimum, and its search for lower states, in the DFT code (65 atoms): 49 s on one H100.", "PBEsol points that settle a saddle, and its search for lower states, in the DFT code (65 atoms): 31 s on one H100.", "PBEsol single point of a clean slab, with the search for lower states, in the DFT code (64 atoms): 211 s on 16 vCPUs (AMD EPYC).", "PBEsol states of a free atom in the DFT code (1 atoms): 23 s on 8 vCPUs (AMD EPYC).", "PBEsol single points for the adatom's vibrations in the DFT code, 2 runs (65 atoms): 20 to 24 s each on one H100.", "r²SCAN+rVV10 single point of a clean slab, with the search for lower states, in the DFT code (64 atoms): 36 s on one H100.", "r²SCAN+rVV10 states of a free atom in the DFT code (1 atoms): 363 s on 8 vCPUs (AMD EPYC).", "r²SCAN+rVV10 points that settle a minimum, and its search for lower states, in the DFT code (65 atoms): 75 s on one H100.", "r²SCAN+rVV10 points that settle a saddle, and its search for lower states, in the DFT code (65 atoms): 143 s on one H100.", "RPBE relaxation of a bulk metal in the DFT code (1 atoms): 10 s on 8 vCPUs (AMD EPYC).", "RPBE relaxation of a clean slab, 2 runs (64 atoms): 353 to 383 s each on 16 vCPUs (AMD EPYC).", "RPBE single point of a clean slab, with the search for lower states, in the DFT code (64 atoms): 347 s on 16 vCPUs (AMD EPYC).", "RPBE states of a free atom in the DFT code (1 atoms): 55 s on 8 vCPUs (AMD EPYC).", "RPBE points that settle a minimum, and its search for lower states, in the DFT code (65 atoms): 48 s on one H100.", "RPBE points that settle a saddle, and its search for lower states, in the DFT code (65 atoms): 73 s on one H100."]}